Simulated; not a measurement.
{"formula": "PdCrO2", "space_group": "R-3m", "property": "the elastic constants, and the bulk, shear and Young's moduli", "method": {"name": "small strains, starting from the crystal as relaxed in PBEsol", "program": "our DFT code", "run_in": "PBEsol", "as_run": ["Our DFT code strained the relaxed crystal, in PBEsol."], "by_quantity": ["bulk modulus: PBEsol, Hill's mean"], "in_general": "The cell is strained slightly along each independent direction, its atoms are relaxed, and the elastic constants are read from the stresses, in the ground state's own method and magnetic order. The moduli are Hill's means for a dense polycrystal at 0 K. They say how a perfect crystal gives at first, and nothing of when it yields or breaks. Our DFT code, VASP or ABINIT gives the forces and stresses, and our own scripts fit the constants to them. Outside our DFT code they also relax the atoms, and they correct VASP's stress for its cutoff.", "caveats": ["The ground state's runs didn't search the filling of the open d or f shell, so a state of lower energy, perhaps with a gap, may have been missed."]}, "notes": ["Our DFT code strained the relaxed crystal, in PBEsol."], "structure": {"cell": {"a": 2.858, "c": 18.229}, "sites": [["Pd", "3a", 0, 0, 0], ["Cr", "3b", 0, 0, 0.5], ["O", "6c", 0, 0, 0.1096]], "relaxed_in": "PBEsol", "starting_structure": "a calculated one from the Materials Project"}, "values": {"bulk_modulus_in_GPa": 185, "shear_modulus_in_GPa": 64, "Young's_modulus_in_GPa": 173}, "notes_on_the_results": {"notes": ["Elastic constants in GPa (atoms relaxed under strains of about 2%, x along a and y in the plane of a and b, averaged over magnetic domains): C₁₁ = 220, C₁₂ = 107, C₁₃ = 163, C₃₃ = 552, C₄₄ = 52.6, C₁₄ = −8.6.", "A polycrystal, by Hill's mean: bulk modulus 185 GPa, shear modulus 64.2 GPa, Young's modulus 173 GPa, Poisson's ratio 0.34."]}, "run_times": {"this_calculation": ["Our DFT code, PBEsol relaxation in a fixed cell for the elastic constants, 9 runs (16 atoms, 891 k-points, spin-polarised): from 63 s (3 steps) to 12 min (7 steps) on 16 vCPUs, summing to 34 min."]}}